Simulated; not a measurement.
{"formula": "BaHCl", "space_group": "P4/nmm", "property": "Seebeck coefficient against doping and temperature", "of": {"carriers": "holes"}, "method": {"name": "Boltzmann equation at a constant relaxation time, on r²SCAN's bands with spin–orbit coupling", "program": "The DFT code and BoltzTraP2 26.3.1", "known_error": "In our only tests with gaps over 1 eV in r²SCAN, on three oxides and TiCoSb, whose gaps reach 2.2 eV, it fell short of all 14 measured coefficients, typically by a third."}, "notes": ["BoltzTraP2 interpolated the bands from 111 k-points that symmetry leaves distinct, and misses further points near the edges by about 1 meV.", "Each mass is that of one parabolic band with as many holes and the same conductivity or Seebeck coefficient.", "The values without an axis are for grains of all orientations side by side.", "While one sign of carrier conducts, the coefficient depends on how the relaxation time changes with energy, and not on its length. The second set of values has scattering in proportion to the density of states, which in doped crystals missed measurements by more, nearly always falling short, and sometimes had the wrong sign.", "Doping only moves the Fermi level in the static crystal's bands, which is crude at 10²¹ per cm³. Phonon drag and polarons are left out, and whether the crystal can be so doped or so heated isn't calculated.", "The remaining notes are on the crystal's structure and ground state.", "The gap in r²SCAN is typically 20 to 30% too narrow, by our tests."], "caution": "Some of these results are doubtful; see the notes after them.", "values": {"net_doping_per_cm3": [1e+18, 1e+19, 1e+20, 1e+21], "seebeck_coefficient_microvolt_per_K": {"300 K": [664, 466, 271, 101], "600 K": [750, 552, 354, 166], "900 K": [796, 598, 400, 206]}, "seebeck_coefficient_with_scattering_by_density_of_states_microvolt_per_K": {"300 K": [615, 417, 224, 59], "600 K": [697, 499, 302, 113], "900 K": [753, 554, 357, 165]}, "seebeck_coefficient_by_axis_microvolt_per_K": {"a": {"300 K": [701, 503, 307, 127], "600 K": [782, 584, 386, 193], "900 K": [824, 625, 427, 231]}, "c": {"300 K": [659, 461, 265, 96], "600 K": [743, 545, 347, 159], "900 K": [790, 591, 393, 199]}}, "conductivity_over_relaxation_time_1e18_per_ohm_m_s": {"300 K": [0.015, 0.15, 1.5, 13], "600 K": [0.011, 0.11, 1.1, 9.7], "900 K": [0.0079, 0.079, 0.78, 7.0]}, "conductivity_over_relaxation_time_by_axis_1e18_per_ohm_m_s": {"a": {"300 K": [0.003, 0.03, 0.3, 3.4], "600 K": [0.003, 0.03, 0.29, 2.9], "900 K": [0.0024, 0.024, 0.24, 2.3]}, "c": {"300 K": [0.039, 0.39, 3.8, 31], "600 K": [0.028, 0.28, 2.7, 23], "900 K": [0.019, 0.19, 1.9, 16]}}, "fermi_level_below_the_valence_band_top_eV": {"300 K": [-0.14, -0.08, -0.02, 0.07], "600 K": [-0.34, -0.22, -0.1, 0.04], "900 K": [-0.57, -0.39, -0.21, -0.02]}, "conductivity_mass_in_electron_masses": {"300 K": [1.9, 1.9, 1.9, 2.3], "600 K": [2.5, 2.5, 2.6, 2.9], "900 K": [3.6, 3.6, 3.6, 4.0]}, "seebeck_mass_in_electron_masses": {"300 K": [3.8, 3.8, 3.7, 3.7], "600 K": [3.6, 3.6, 3.6, 3.6], "900 K": [3.5, 3.5, 3.5, 3.4]}, "highest_power_factor_over_relaxation_time_1e10_W_per_m_K2_s": {"300 K": 15, "600 K": 27, "900 K": 30}, "doping_at_that_power_factor_per_cm3": {"300 K": 4e+20, "600 K": 9e+20, "900 K": 1e+21}, "seebeck_coefficient_at_that_power_factor_microvolt_per_K": {"300 K": 157, "600 K": 175, "900 K": 206}, "gap_of_these_bands_eV": 3.79}, "structure": {"origin_choice": 2, "cell": {"a": 4.401, "c": 7.233}, "sites": [["Ba", "2c", 0.25, 0.25, 0.2075], ["H", "2a", 0.75, 0.25, 0], ["Cl", "2c", 0.25, 0.25, 0.654]], "relaxed_in": "r²SCAN", "starting_structure": "a measured one from the Crystallography Open Database"}, "ground_state": {"method": "r²SCAN", "program": "dft", "energy_above_hull_meV_per_atom": 0, "magnetic_order": "none"}, "notes_on_the_results": {"notes": ["The bands have a gap of 3.79 eV, against a gap of 3.79 eV without spin–orbit coupling.", "Within 0.3 eV of their top, the valence bands have maxima at Z (one valley) and at R (2 valleys, 0.17 eV lower). Valleys with a barrier of under 15 meV between them count as one.", "The highest power factor is sought among the dopings of 10¹⁷ to 10²¹ per cm³ that give the coefficient the carriers' own sign, and leave the Fermi level within 0.5 eV of the gap. At 900 K it is still rising at one of those limits."]}, "run_times": {"this_property": ["r²SCAN+SOC single point with band energies, 2 runs (6 atoms, 64 k-points): 6 s (bands at 40 k-points) and 8 s (bands at 87 k-points) on 16 vCPUs (AMD EPYC).", "r²SCAN+SOC single point with band energies (6 atoms, 64 k-points, bands at 20 k-points): 13 s on 4 vCPUs (Intel Xeon).", "BoltzTraP2, band interpolation and Boltzmann transport (6 atoms, 4 bands, 111 irreducible k-points): 6 s on 4 vCPUs (AMD EPYC).", "BoltzTraP2, band interpolation and search for valleys (6 atoms, 4 bands, 111 irreducible k-points): 3 s on 4 vCPUs (AMD EPYC).", "Together these used 5.2 vCPU-minutes."]}}